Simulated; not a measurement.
{"formula": "Ba2Ga2Sn", "space_group": "C2/m", "property": "relaxed structure and formation energy", "method": {"name": "r²SCAN", "program": "dft", "known_error": "On alloys and other crystals with few anions or none in our tests, it missed measured formation enthalpies by 0.05 eV per atom and volumes by 1.5% on average. Its competing phases and elements may have used any of our builds. Put on one zero, their energies agreed within 0.13 meV per atom in nine of ten, but about one magnetic run in fifty ended in another state."}, "notes": ["The values with spin–orbit coupling rest on a further run, with no atom moved and the spins started along c. All the others leave it out.", "The hull is built from a list of measured and predicted phases of these elements, in the same method. Most of those were relaxed by a learned potential and then loosely by DFT, which in a few left the potential's cell as it was.", "The states at the Fermi level are averaged over about 0.1 eV.", "A label such as Ba1 counts that element's sites, in the structure's order.", "The formation energy is relative to bcc Ba, α-Ga and grey Sn.", "Our list of phases has no other structure of this formula, so none was compared.", "r²SCAN puts grey tin, the reference for Sn, about 0.1 eV per atom too far below white tin, the metal (against the real difference in Mehl et al., arXiv:2010.07168). So a metal's formation energy can be about 0.1 eV too high for each Sn atom, as our fit to measured intermetallics also finds, with a wide scatter. That changes its energy above the hull only where elemental Sn is a competing phase."], "caution": "Some of these results are doubtful; see the notes after them.", "structure": {"cell": {"a": 13.044, "b": 4.634, "c": 12.109, "beta": 113.38}, "sites": [["Ba", "4i", 0.1074, 0, 0.402], ["Ba", "4i", 0.2856, 0, 0.852], ["Ga", "4i", 0.0133, 0, 0.9063], ["Ga", "4i", 0.3939, 0, 0.3917], ["Sn", "4i", 0.4339, 0, 0.1802]], "relaxed_in": "r²SCAN", "before_relaxation": {"source": "a calculated one from the Alexandria database", "space_group": "C2/m", "cell": {"a": 13.073, "b": 4.652, "c": 12.274, "beta": 113.3}, "sites": [["Ba", "4i", 0.1049, 0, 0.4022], ["Ba", "4i", 0.288, 0, 0.8528], ["Ga", "4i", 0.0109, 0, 0.9039], ["Ga", "4i", 0.388, 0, 0.3878], ["Sn", "4i", 0.4304, 0, 0.1794]]}}, "values": {"formation_energy_eV_per_atom": -0.587, "energy_above_hull_meV_per_atom": 103, "cohesive_energy_eV_per_atom": 3.19, "band_gap_eV": 0.0, "states_at_fermi_level_per_eV_per_atom": 0.41, "unenhanced_sommerfeld_coefficient_mJ_per_K2_per_mol_of_atoms": 0.97, "density_g_per_cm3": 5.27, "volume_Å3_per_atom": 33.59, "magnetic_order": "antiferromagnetic", "kind_of_order_is_decided_in_this_method": true, "net_moment_μB_per_formula_unit": 0.0, "formation_energy_with_spin_orbit_eV_per_atom": -0.589, "band_gap_with_spin_orbit_eV": 0.0, "states_at_fermi_level_with_spin_orbit_per_eV_per_atom": 0.41, "dimensions_of_bonding": 3, "is_polar": false, "nearest_neighbours_Å": {"Ga–Ga": 2.43, "Ga–Sn": 2.74, "Ba–Ga": 3.41, "Ba–Sn": 3.58}, "neighbours": {"Ba1": "6 Ga at 3.41 to 3.79 Å, 2 Sn at 3.59 Å and 5 Ba (2 at 4.22, 1 at 4.33 and 2 at 4.49 Å)", "Ba2": "4 Sn (2 at 3.58, 1 at 3.67 and 1 at 3.83 Å), 7 Ga at 3.62 to 3.86 Å and 2 Ba at 4.49 Å", "Ga1": "1 Ga at 2.43 Å, 2 Sn at 2.74 Å and 6 Ba at 3.43 to 3.86 Å", "Ga2": "1 Sn at 2.81 Å, 1 Ga at 2.96 Å (Sn–Ga–Ga 111°) and 7 Ba at 3.41 to 3.79 Å", "Sn": "3 Ga (2 at 2.74 and 1 at 2.81 Å) and 6 Ba at 3.58 to 3.83 Å"}, "lowest_mixture_of_other_formulas": [{"formula": "Ba3Ga2Sn2", "space_group": "Immm", "share_of_atoms": 0.7, "formation_energy_eV_per_atom": -0.739, "structure_is_by_analogy": true}, {"formula": "BaGa2", "space_group": "P6/mmm", "share_of_atoms": 0.3, "formation_energy_eV_per_atom": -0.577, "structure_is_from": "the Materials Project"}], "energy_above_that_mixture_meV_per_atom": 103}, "notes_on_the_results": {"notes": ["DFT reaches this structure both by itself and after a learned potential has taken the relaxation's first steps. No distortion of lower symmetry was looked for, except any that an order of spins or orbitals brings, so the crystal may be unstable against one.", "Only some starts reach its moments, and DFT often gives such a metal moments that the real one lacks, so this one's may not be real."]}, "run_times": {"relaxation_and_ground_state": ["The learned potential PET-MAD, first guess at the structure, which DFT may not use (10 atoms): 11 s on 4 vCPUs (AMD EPYC).", "r²SCAN single point, 5 runs (10 atoms): from 11 s (120 k-points, light settings) to 19 s (30 k-points, spin-polarised) on 4 vCPUs (AMD EPYC), summing to 73 s.", "r²SCAN single point, 9 runs: from 11 s (10 atoms, 120 k-points, spin-polarised, light settings) to 74 s (20 atoms, 144 k-points, spin-polarised) on 16 vCPUs (AMD EPYC), summing to 3.1 min.", "r²SCAN relaxation, 3 runs: from 9 s (10 atoms, 48 k-points, 6 steps) to 78 s (20 atoms, 72 k-points, spin-polarised, 6 steps) on 16 vCPUs (AMD EPYC), summing to 1.7 min.", "r²SCAN single point with band energies (20 atoms, 144 k-points, bands at 224 k-points, spin-polarised): 3.0 min on 16 vCPUs (AMD EPYC).", "r²SCAN single point with density of states (20 atoms, 40 k-points, 320-point k-mesh for the density of states, spin-polarised): 89 s on 16 vCPUs (AMD EPYC).", "r²SCAN+SOC single point with density of states (20 atoms, 40 k-points, 320-point k-mesh for the density of states): 5.2 min on 16 vCPUs (AMD EPYC).", "Together these used 4.0 vCPU-hours."]}}